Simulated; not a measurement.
{"title": "On NiCl₂(10-14), one Ni atom takes 2 NH₃", "sort": "ligand addition", "process": "A model of a step in thermal atomic layer etching. Materials and reagents are varied systematically, so this pair needn't be a known or workable etch.", "surface": "NiCl₂(10-14). The reacting atom is one of the top Ni atoms, chosen for its low coordination. It starts with 5 Cl as neighbours, of which no Cl is terminal.", "notation": "Each energy is that of its equation's right side less the left, so it's negative where energy is released. What isn't in square brackets is a gas.", "series": [{"series": "On chlorides, heavier halides and chlorinated surfaces, a metal atom takes 2 NH₃", "what_changes": "the surface", "here": "NiCl₂(10-14)"}, {"series": "On the (10-14) face of a dichloride of the CdCl₂ type, a metal atom takes 2 NH₃", "what_changes": "the compound", "here": "NiCl₂"}, {"series": "On NiCl₂(10-14), one Ni atom takes 2 of a neutral base", "what_changes": "the ligand", "here": "NH₃"}, {"series": "On NiCl₂(10-14), one Ni atom takes one NH₃ after another", "what_changes": "their number", "here": 2}], "method": {"slab": "The slab was cut from the crystal, at r²SCAN+rVV10's lattice, as a stoichiometric and nonpolar one whose ending the learned potential PET-MAD chose. Both its sides were relaxed in r²SCAN+rVV10 before its lowest atoms were held. Its ions start in high spin, all parallel. The searches for lower electronic states keep that order, and no Hubbard U is used. For this record DFT relaxed all but the 18 held atoms of the slab's 72 (Ni₂₄Cl₄₈), in a periodic cell of 12.48 by 12.48 Å at 112° (1.44 nm²) that is 27.5 Å high.", "dft": "Plane-wave PAW DFT in our DFT code, with a cutoff of 570 eV (around which the plane waves fade out), the Γ point alone, Gaussian smearing of 0.02 eV and a dipole correction. Each gas is one molecule in a box, at the same cutoff. Structures were converged on r²SCAN+rVV10's own forces, to 0.03 eV/Å unless a doubt says otherwise, by our optimiser, in which a learned potential only chooses the next point. Each energy is then a single point with a search for lower electronic states, magnetic ones included. The values in HSE06-D3(BJ), rev-vdW-DF2, RPBE and ωB97M-V are such single points on r²SCAN+rVV10's structures, and not those methods' own minima or saddles. RPBE has no dispersion term, so can put a state that dispersion binds, as it does a large adsorbed molecule, far too high. VASP 6.6.1 repeated r²SCAN+rVV10's single points, with its own PAW datasets and a cutoff of 600 eV.", "search": "Each changed surface was searched with the potential PET-MAD-S 1.6, learned from r²SCAN without spin, with D3(BJ) added, in 144 to 480 relaxations from random starts, short hot dynamics, ligands placed anew and hops of anions. That potential was shown Mg in place of Ni, and Zn for the reacting atom. The lowest forms were then annealed and ranked again by a second learned potential, for further starts. Only forms in which every ligand is whole and bonded to the reacting atom, and no other metal atom has moved by over 1.6 Å, were counted. Those counts include a deeper search, from new starts and with more moves of anions, for the surface with 2 NH₃ on its Ni atom and the surface without its Ni atom and 2 Cl. The vacancy was also searched without the limit on moves, which gained 0.1 eV at most. Molecules' shapes and spins were searched with the learned potential OrbMol-v2. DFT relaxed the lowest one or few of each, and its own lowest is given. A lower form may exist.", "crystal": "The bulk crystal is NiCl₂ in the space group R-3m, relaxed in r²SCAN+rVV10, with a 7×7×7 mesh of k-points. It starts as a ferromagnet, and its largest moment in μB ends at 1.7 in HSE06-D3(BJ), 1.5 in RPBE, 1.4 in rev-vdW-DF2, 1.6 in r²SCAN+rVV10 and 1.7 in ωB97M-V."}, "known_errors": ["This sort of step hasn't been checked against measurements on surfaces.", "A search with twice the effort and another seed led DFT to a form of one of the changed surfaces over 0.1 eV lower in 11 of 46 repeated cases (by up to 1.33 eV). Those repeats were made without any deeper search. On halides, slabs with 1.5 to 2.1 times the atoms changed 12 cases' energies by 0.076 eV on average (2.1% of their mean size), and by at most 0.22. VASP, on the same structures and where it found the same total moments, changed 26 cases' energies by 0.035 eV on average (1.3% of their mean size), and by at most 0.18. A finer k-mesh changed 24 cases' energies by 0.007 eV on average (0.2% of their mean size), and by at most 0.08.", "With two or more ligands on the atom, one search alone can miss a far lower form. ", "Molecules and crystals passed our check of the changes between like cases, against measured or tabulated enthalpies, which include the vibrations that these energies lack. r²SCAN+rVV10's mean errors, with their shares of the enthalpies' mean size, were 0.17 eV (5%) for 19 sublimations of halides, 0.10 eV (9%) for 13 gaseous dimers and adducts, 0.31 eV (33%) for 9 gas reactions that each exchange two to four F for Cl (half of it from InF₃ alone) and 0.33 eV (35%) for 4 reactions that form gaseous acetylacetonates. In the first two groups its values mostly lie above the enthalpies. On r²SCAN+rVV10's structures the four shares were 4, 8, 50 and 52% in HSE06-D3(BJ); 11, 10, 39 and 46% in rev-vdW-DF2; 43, 42, 41 and 53% in RPBE; 4, 5, 35 and 24% in ωB97M-V.", "Energies are electronic ones, extrapolated to no smearing, with no zero-point, thermal or entropy terms and no spin–orbit coupling. They hold for this slab and coverage, and the slab's size wasn't varied for this case.", "These are differences between minima. No barrier was calculated, nor any decomposition of the ligands, and each gas is the one written molecule, though some would condense or form larger ones."], "values": [{"quantity": "energy to take up the last ligand", "definition": "[the surface with 1 NH₃ on its Ni atom] + NH₃ → [the surface with 2 NH₃ on its Ni atom]", "eV": {"r²SCAN+rVV10": -0.77, "HSE06-D3(BJ)": -0.72, "rev-vdW-DF2": -0.66, "RPBE": -0.21, "ωB97M-V": -0.72, "r²SCAN+rVV10 in VASP": -0.78}, "agreement": "The 4 methods with dispersion agree on the sign, and span 0.11 eV, or 14% of r²SCAN+rVV10's value. RPBE, without dispersion, has the same sign as r²SCAN+rVV10."}, {"quantity": "energy for the atom to leave with its ligands", "definition": "[the surface with 2 NH₃ on its Ni atom] → [the surface without its Ni atom and 2 Cl] + NiCl₂(NH₃)₂", "eV": {"r²SCAN+rVV10": 2.98, "HSE06-D3(BJ)": 2.95, "rev-vdW-DF2": 1.95, "RPBE": 0.46, "ωB97M-V": 3.12, "r²SCAN+rVV10 in VASP": 2.96}, "agreement": "The 4 methods with dispersion agree on the sign, and span 1.17 eV, or 39% of r²SCAN+rVV10's value. RPBE, without dispersion, has the same sign as r²SCAN+rVV10."}, {"quantity": "energy for the atom to leave as its plain halide", "definition": "[the starting surface] → [the surface without its Ni atom and 2 Cl] + NiCl₂", "eV": {"r²SCAN+rVV10": 3.42, "HSE06-D3(BJ)": 3.31, "rev-vdW-DF2": 2.75, "RPBE": 1.39, "ωB97M-V": 3.47, "r²SCAN+rVV10 in VASP": 3.38}, "agreement": "The 4 methods with dispersion agree on the sign, and span 0.72 eV, or 21% of r²SCAN+rVV10's value. RPBE, without dispersion, has the same sign as r²SCAN+rVV10."}, {"quantity": "energy of the whole removal from this site", "definition": "[the starting surface] + 2 NH₃ → [the surface without its Ni atom and 2 Cl] + NiCl₂(NH₃)₂", "eV": {"r²SCAN+rVV10": 0.94, "HSE06-D3(BJ)": 1.04, "rev-vdW-DF2": 0.15, "RPBE": -0.45, "ωB97M-V": 1.16, "r²SCAN+rVV10 in VASP": 0.9}, "agreement": "The 4 methods with dispersion agree on the sign, and span 1.01 eV, or 107% of r²SCAN+rVV10's value. RPBE, without dispersion, has the opposite sign to r²SCAN+rVV10."}, {"quantity": "energy of the whole removal from the bulk crystal", "definition": "[one Ni atom's share of the bulk crystal] + 2 NH₃ → NiCl₂(NH₃)₂", "eV": {"r²SCAN+rVV10": 0.13, "HSE06-D3(BJ)": 0.3, "rev-vdW-DF2": -0.57, "RPBE": -0.96, "ωB97M-V": 0.32}, "agreement": "The 4 methods with dispersion disagree on the sign, and span 0.89 eV, at least twice the size of r²SCAN+rVV10's value. RPBE, without dispersion, has the opposite sign to r²SCAN+rVV10."}], "notes": ["With 2 NH₃, a form with a ligand on a neighbouring atom may lie lower.", "With 2 NH₃, 1 of the surface's own Cl has gone to a new site, and that state's energy includes this, on which the methods can differ much.", "For NiCl₂(NH₃)₂, a form whose total moment is 2 μB larger lies only 0.13 eV higher in r²SCAN+rVV10. The other methods didn't calculate it."], "states": {"about": "All of these are r²SCAN+rVV10's, unless a key names another method. An atom's number is its place in the cell, and a bonded neighbour is any atom within about 1.3 times the sum of the covalent radii. Atoms' moments are Hirshfeld's. A slab's gap and edges are those of the whole thin slab at its k-points, surface states and underside included, so they aren't the material's own. Where a molecule has no bound empty level, its LUMO is a state of its box. The dipole is the whole cell's, and is positive where its positive end is on top. Numbers differ from state to state. Positions are those of the reacting atom, its ligands and their bonded neighbours, or of the atoms around a vacancy, with the vacuum along +z.", "each": [{"state": "the starting surface", "formula": "Ni₂₄Cl₄₈", "bonded_neighbours_Å": {"Ni23": "Cl61 2.30, Cl66 2.30, Cl48 2.32, Cl58 2.41, Cl57 2.41"}, "bonds_that_tie_it_to_the_surface_Å": {"Ni23": [2.3, 2.3, 2.32, 2.41, 2.41]}, "bader_charges_e": {"Ni23": 1.11}, "moments_muB": {"cell": 48.0, "Ni23": 1.62, "sizes on the other Ni": "1.59 to 1.62"}, "gap_eV": {"r²SCAN+rVV10": 1.77, "HSE06-D3(BJ)": 3.66}, "band_edges_from_the_vacuum_eV": {"r²SCAN+rVV10": {"highest_filled": -6.74, "lowest_empty": -4.97}, "HSE06-D3(BJ)": {"highest_filled": -7.54, "lowest_empty": -3.88}}, "dipole_e_Å": 0.0, "positions_Å": "Ni23 9.66 1.98 13.49; Cl48 9.74 2.10 11.17; Cl57 9.17 4.34 13.56; Cl58 12.03 2.41 13.56; Cl61 10.26 -0.20 13.86; Cl66 7.41 1.73 13.87"}, {"state": "the surface with 1 NH₃ on its Ni atom", "formula": "Ni₂₄NH₃Cl₄₈", "other_starts_relaxed_by_dft_lie_higher_by_eV": [0.0, 0.0, 0.74], "bonded_neighbours_Å": {"Ni23": "N73 2.05, Cl66 2.37, Cl61 2.37, Cl48 2.44, Cl58 2.46, Cl57 2.46"}, "bonds_that_tie_it_to_the_surface_Å": {"Ni23": [2.37, 2.37, 2.44, 2.46, 2.46]}, "ligands'_bonds_to_metal_atoms_Å": ["NH₃: N73–Ni23 2.05"], "rise_from_its_starting_place_Å": 0.23, "bader_charges_e": {"Ni23": 1.14, "N73": -1.08, "sum over the ligands": 0.14}, "moments_muB": {"cell": 48.0, "Ni23": 1.6, "sizes on the other Ni": "1.59 to 1.62"}, "gap_eV": {"r²SCAN+rVV10": 1.71, "HSE06-D3(BJ)": 3.59}, "dipole_e_Å": 0.62}, {"state": "the surface with 2 NH₃ on its Ni atom", "formula": "Ni₂₄N₂H₆Cl₄₈", "other_starts_relaxed_by_dft_lie_higher_by_eV": [0.5, 0.5, 0.56], "bonded_neighbours_Å": {"Ni23": "N73 2.04, N77 2.06, Cl61 2.38, Cl48 2.47, Cl57 2.47, Cl58 2.48"}, "bonds_that_tie_it_to_the_surface_Å": {"Ni23": [2.38, 2.47, 2.47, 2.48]}, "ligands'_bonds_to_metal_atoms_Å": ["NH₃: N73–Ni23 2.04", "NH₃: N77–Ni23 2.06"], "rise_from_its_starting_place_Å": 0.23, "bader_charges_e": {"Ni23": 1.15, "N73": -1.11, "N77": -1.12, "sum over the ligands": 0.24}, "moments_muB": {"cell": 48.0, "Ni23": 1.61, "sizes on the other Ni": "1.59 to 1.62"}, "gap_eV": {"r²SCAN+rVV10": 1.66, "HSE06-D3(BJ)": 3.52}, "band_edges_from_the_vacuum_eV": {"r²SCAN+rVV10": {"highest_filled": -6.49, "lowest_empty": -4.83}, "HSE06-D3(BJ)": {"highest_filled": -7.31, "lowest_empty": -3.79}}, "dipole_e_Å": 0.15, "positions_Å": "Ni23 9.70 1.93 13.71; Cl48 9.75 2.07 11.25; Cl57 9.16 4.34 13.57; Cl58 12.13 2.38 13.56; Cl61 10.38 -0.34 13.85; N73 9.78 2.17 15.73; H74 10.59 2.73 15.99; H75 9.86 1.28 16.22; H76 8.94 2.65 16.06; N77 7.73 1.30 13.67; H78 7.22 1.58 12.83; H79 7.19 1.63 14.48; H80 7.72 0.29 13.68"}, {"state": "NH₃", "formula": "NH₃", "bader_charges_e": {"N1": -1.05}}, {"state": "the surface without its Ni atom and 2 Cl", "formula": "Ni₂₃Cl₄₆", "other_starts_relaxed_by_dft_lie_higher_by_eV": [0.0, 1.11], "bonded_neighbours_Å": {"Cl47": "Ni19 2.32, Ni16 2.32", "Cl57": "Ni23 2.20, Ni19 2.41", "Cl56": "Ni22 2.20, Ni16 2.41", "Ni23": "Cl57 2.20, Cl59 2.24, Cl60 2.29, Cl58 2.30", "Ni22": "Cl56 2.20, Cl63 2.24, Cl54 2.29, Cl45 2.29", "Cl59": "Ni23 2.24, Ni17 2.34", "Ni21": "Cl52 2.36, Cl53 2.37, Cl55 2.38, Cl58 2.40, Cl33 2.40, Cl60 2.44", "Ni17": "Cl61 2.29, Cl33 2.32, Cl59 2.34, Cl48 2.39, Cl60 2.41"}, "moments_muB": {"cell": 46.0, "sizes on the other Ni": "1.59 to 1.64"}, "gap_eV": {"r²SCAN+rVV10": 1.41, "HSE06-D3(BJ)": 3.27}, "dipole_e_Å": 0.2, "positions_Å": "Ni17 15.47 -1.84 13.50; Ni21 15.00 0.59 11.11; Ni22 6.77 4.25 13.47; Ni23 12.85 0.17 13.47; Cl47 9.73 2.09 11.12; Cl56 8.97 4.28 13.61; Cl57 12.05 2.21 13.61; Cl59 13.18 -2.00 13.97"}, {"state": "NiCl₂(NH₃)₂", "formula": "NiN₂H₆Cl₂", "other_starts_relaxed_by_dft_lie_higher_by_eV": [0.13], "bonded_neighbours_Å": {"Ni1": "N4 1.90, N8 1.90, Cl2 2.15, Cl3 2.16"}, "bader_charges_e": {"Ni1": 0.86, "Cl2": -0.63, "Cl3": -0.63, "N4": -1.04, "N8": -1.04}, "homo_lumo_gap_eV": {"r²SCAN+rVV10": 1.99, "HSE06-D3(BJ)": 4.46}, "positions_Å": "Ni1 8.57 8.05 8.11; Cl2 9.06 9.51 9.62; Cl3 8.09 6.59 6.60; N4 10.02 6.96 8.68; H5 9.67 6.03 8.92; H6 10.48 7.37 9.48; H7 10.68 6.85 7.92; N8 7.12 9.12 7.52; H9 7.21 9.29 6.52; H10 7.09 9.99 8.03; H11 6.25 8.61 7.65"}, {"state": "NiCl₂", "formula": "NiCl₂", "bonded_neighbours_Å": {"Ni1": "Cl3 2.04, Cl2 2.04"}, "bader_charges_e": {"Ni1": 0.99, "Cl3": -0.49}, "moments_muB": {"molecule": 2.0, "Ni1": 1.55, "Cl2": 0.22, "Cl3": 0.22}}]}, "run_times": ["r²SCAN+rVV10 relaxation in our DFT code, with the learned potential PET-MAD choosing the steps, 15 runs (69 to 80 atoms): 149 to 896 s each on 16 vCPUs (AMD EPYC, Intel Xeon).", "r²SCAN+rVV10 single point in our DFT code, with a search for lower electronic states, 15 runs (69 to 80 atoms): 85 to 246 s each on 16 vCPUs (AMD EPYC, Intel Xeon).", "search for low forms with the learned potential PET-MAD and D3(BJ), 5 runs (69 to 80 atoms): 631 to 1,399 s each on 16 vCPUs (AMD EPYC, Intel Xeon).", "search for low forms with the learned potential PET-MAD and D3(BJ), 3 runs (69 to 72 atoms): 618 to 865 s each on 32 vCPUs (AMD EPYC, Intel Xeon).", "rev-vdW-DF2 single point in our DFT code, with a search for lower electronic states, 5 runs (69 to 80 atoms): 80 to 119 s each on 16 vCPUs (AMD EPYC, Intel Xeon).", "RPBE single point in our DFT code, with a search for lower electronic states, 5 runs (69 to 80 atoms): 42 to 83 s each on 16 vCPUs (AMD EPYC).", "HSE06-D3(BJ) single point in our DFT code, with a search for lower electronic states, 4 runs (69 to 80 atoms): 19 to 25 s each on one H200.", "ωB97M-V single point in our DFT code, with a search for lower electronic states, 4 runs (69 to 80 atoms): 49 to 63 s each on one H200.", "anneals by molecular dynamics, and relaxations with a learned potential, and not DFT, 4 runs (69 to 80 atoms): 100 to 121 s each on one shared H100.", "HSE06-D3(BJ) single point in our DFT code, with a search for lower electronic states (76 atoms): 19 s on one H100.", "ωB97M-V single point in our DFT code, with a search for lower electronic states (76 atoms): 41 s on one H100.", "search for a molecule's low forms with the learned potential OrbMol-v2, 3 runs (3 to 11 atoms): 17 to 25 s each on 8 vCPUs (AMD EPYC).", "r²SCAN+rVV10 relaxation of a molecule in our DFT code, with the learned potential OrbMol-v2 choosing the steps, 4 runs (3 to 11 atoms): 15 to 100 s each on 16 vCPUs (AMD EPYC).", "r²SCAN+rVV10 single point of a molecule in our DFT code, with a search for lower electronic states, 3 runs (3 to 11 atoms): 36 to 163 s each on 8 vCPUs (AMD EPYC).", "rev-vdW-DF2 single point of a molecule in our DFT code, with a search for lower electronic states, 3 runs (3 to 11 atoms): 23 to 86 s each on 8 vCPUs (AMD EPYC).", "RPBE single point of a molecule in our DFT code, with a search for lower electronic states, 3 runs (3 to 11 atoms): 12 to 43 s each on 8 vCPUs (AMD EPYC).", "HSE06-D3(BJ) single point of a molecule in our DFT code, with a search for lower electronic states (4 atoms): 23 s on 8 vCPUs (AMD EPYC).", "ωB97M-V single point of a molecule in our DFT code, with a search for lower electronic states (4 atoms): 68 s on 8 vCPUs (AMD EPYC).", "r²SCAN+rVV10 single point of a molecule in our DFT code, with a search for lower electronic states (11 atoms): 78 s on 16 vCPUs (Intel Xeon).", "HSE06-D3(BJ) single point of a molecule in our DFT code, with a search for lower electronic states (11 atoms): 17 s on one H100.", "ωB97M-V single point of a molecule in our DFT code, with a search for lower electronic states (11 atoms): 25 s on one H100.", "HSE06-D3(BJ) single point of a molecule in our DFT code, with a search for lower electronic states (3 atoms): 13 s on one H200.", "ωB97M-V single point of a molecule in our DFT code, with a search for lower electronic states (3 atoms): 22 s on one H200.", "r²SCAN+rVV10 single point of the bulk crystal in our DFT code, with a search for lower electronic states (3 atoms): 4 s on 16 vCPUs (AMD EPYC).", "rev-vdW-DF2 single point of the bulk crystal in our DFT code, with a search for lower electronic states (3 atoms): 5 s on 16 vCPUs (AMD EPYC).", "RPBE single point of the bulk crystal in our DFT code, with a search for lower electronic states (3 atoms): 4 s on 16 vCPUs (AMD EPYC).", "HSE06-D3(BJ) single point of the bulk crystal in our DFT code, with a search for lower electronic states (3 atoms): 46 s on 16 vCPUs (AMD EPYC).", "ωB97M-V single point of the bulk crystal in our DFT code, with a search for lower electronic states (3 atoms): 14 s on one H200."]}